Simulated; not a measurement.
{"formula": "In4B6O15", "space_group": "R3", "property": "band gap under pressure", "method": {"name": "r²SCAN, from cells of slightly less and more volume with the shape and atoms relaxed, at 0 K", "program": "dft", "known_error": "In our tests of r²SCAN on nine mostly stiff crystals without moments, the gap's dE/d ln V was on average 1.0 eV from the measured one and its dE/dP 7 meV per GPa, though a soft crystal's error per GPa can be many times that."}, "notes": ["The remaining notes are on the crystal's structure and ground state.", "The gap in r²SCAN is typically 20 to 30% too narrow, by our tests."], "caution": "Some of these results are doubtful; see the notes after them.", "structure": {"cell": {"a": 13.006, "c": 6.748}, "sites": [["In", "3a", 0, 0, 0], ["In", "9b", 0.0396, 0.7803, 0.0624], ["B", "9b", 0.1783, 0.051, 0.3234], ["B", "9b", 0.1884, 0.7168, 0.3219], ["O", "9b", 0.0447, 0.1476, 0.2064], ["O", "9b", 0.0753, 0.6871, 0.276], ["O", "9b", 0.1483, 0.1262, 0.8433], ["O", "9b", 0.1599, 0.0493, 0.5267], ["O", "9b", 0.1837, 0.7878, 0.9009]], "relaxed_in": "r²SCAN", "starting_structure": "a guess, made by putting other elements into another crystal's structure, and relaxing or resizing it with learned potentials"}, "values": {"gap_slope_with_pressure_meV_per_GPa": 77.5, "gap_slope_with_log_volume_eV": -4.84, "least_direct_gap_slope_with_log_volume_eV": null, "hydrostatic_bulk_modulus_GPa": 62.4}, "ground_state": {"method": "r²SCAN", "program": "dft", "energy_above_hull_meV_per_atom": 100, "band_gap_eV": 4.05, "magnetic_order": "none"}, "notes_on_the_results": {"notes": ["With 2% less and more volume (steps of 0.02 in ln V), and the shape and atoms relaxed, the pressure changes by +1.26 and −1.23 GPa, which is a bulk modulus of 62.4 GPa. Each 1% of volume changes a by 0.54% and c by −0.07%.", "The r²SCAN gap changes by +98 meV when squeezed and by −95 meV when stretched, so dE/d ln V is −4.84 eV and dE/dP is 77.5 meV per GPa.", "The least direct gap changes by +125 meV when squeezed and by −140 meV when stretched. Those make no single slope. The squeezed side alone gives a dE/d ln V of −6.25 eV and the stretched side −6.98, and neither counts as a result."]}, "run_times": {"this_property": ["r²SCAN relaxation in a fixed cell, 5 runs (25 atoms, 135 k-points): from 19 s (3 steps) to 42 s (6 steps) on 16 vCPUs, summing to 2.4 min.", "r²SCAN single point with band energies, 3 runs (25 atoms, 32 k-points, bands at 27 k-points): 9 to 10 s each on 16 vCPUs (AMD EPYC), summing to 29 s.", "Together these used 47 vCPU-minutes."]}}